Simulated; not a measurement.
{"material": "amorphous Si₇₈Ca₂₂ oxide", "family": "silicate glasses and oxynitrides", "design": {"base": "Si", "second": "Ca", "second_percent": 22, "third": null, "third_percent": 0, "fourth": null, "fourth_percent": 0, "nitrogen": 0}, "nominal_atomic_percent": {"Ca": 7.91, "O": 64.03, "Si": 28.06}, "method": "One cell of this glass, which learned potentials quenched from the melt and DFT then relaxed. One cell's values scatter about the glass's. Springs kept the hot anions from pairing. So fast a quench leaves more disorder than a real glass has, and the composition may really crystallise or unmix. VASP then calculated the cells in r²SCAN+rVV10 at one k-point, without spin. A cell counts as relaxed if no force is over 0.15 eV/Å. A learned potential proposes how the ions follow a strain or a field, and directions in which it slides are pinned. That can leave one cell's modulus a fifth too high. The moduli are Voigt's averages, an upper bound. Neighbours are counted within 1.32 times the cation's usual distance to its three nearest anions, and their means are over the cations. The mean bond length averages each kind of bond's median. The formation energy is from the elements' crystals and molecules, whose runs had their own cutoff and k-meshes, with no correction. The electrons' responses are plain r²SCAN's. The spectrum is of independent electrons on a finer mesh, with the empty bands raised by HSE06's shift. Tauc's line is fitted where α is 30,000 to 200,000 per cm, and no gap is given where it ends well below the cells' lowest transitions. The index is at 633 nm, from ε∞ in a finite field, with that spectrum's dispersion.", "check_against_measurements": {"summary": "Against measurements on dense films and bulk glasses of oxides and oxynitrides, this method's mean error, and its root-mean-square error in a change, were: density 1% low and 5% (45 cases); Young's modulus 18% low and 21% (29 cases); index 1% high and 3% (34 cases); dielectric constant κ 3% low and 37% (76 cases); Tauc gap 13% low and 23% (31 cases, and 1 with no value). Over amorphous materials of all sorts, they were 1% high and 2% for 50 bond lengths, and 1% high and 13% for 53 coordination numbers. No formation energy or thermal conductivity was compared.", "properties": {"density": {"bar": "met", "least_change_taken_as_resolved": "12%"}, "Young's modulus": {"bar": "missed, with an error in a change of 21% (23% among films), against a bar of 11% and 64% for predicting no change", "least_change_taken_as_resolved": "26%"}, "refractive index": {"bar": "missed, with an error in a change of 4.1% among films, against a bar of 3.5% and 19% for predicting no change", "least_change_taken_as_resolved": "7%"}, "dielectric constant κ": {"bar": "missed, with an error in a change of 37% (45% among films), against a bar of 15% and 90% for predicting no change", "least_change_taken_as_resolved": "57%"}, "Tauc gap": {"bar": "missed, with an error in a change of 23%, against a bar of 9% and 39% for predicting no change", "least_change_taken_as_resolved": "26%"}, "mean bond length": {"bar": "missed, with an error in a change of 2.7% among films, against a bar of 2% and 22% for predicting no change", "least_change_taken_as_resolved": "4%"}, "mean coordination number": {"bar": "missed, with an error in a change of 13% (15% among films), against a bar of 10% and 69% for predicting no change", "least_change_taken_as_resolved": "17%"}}}, "atoms_in_the_cell": {"Ca": 8, "O": 64, "Si": 28}, "density_g_per_cm3": 2.455, "youngs_modulus_gpa": 59.971, "mean_coordination": 4.333, "mean_bond_length_angstrom": 1.833, "formation_energy_ev_per_atom": -3.042, "bulk_modulus_gpa": 39.048, "shear_modulus_gpa": 24.104, "failures": [], "structure_from_the_learned_potential": {"cubic_cell_side_angstrom": 11.341, "positions_angstrom": {"Ca": [[4.173, 1.902, 8.498], [5.047, 8.892, 5.534], [7.23, 2.779, 3.258], [6.104, 7.286, 9.541], [6.223, 9.704, 1.486], [7.78, 0.763, 6.839], [1.088, 1.75, 7.017], [4.875, 4.229, 10.926]], "O": [[8.13, 1.508, 1.199], [0.493, 9.149, 7.148], [11.228, 2.883, 5.308], [10.231, 0.953, 6.635], [2.703, 9.619, 9.942], [7.245, 11.328, 8.847], [5.381, 8.479, 3.373], [8.106, 7.734, 8.958], [8.866, 6.137, 6.133], [9.486, 6.659, 11.009], [8.29, 5.021, 1.365], [10.85, 4.773, 0.892], [0.907, 9.613, 0.425], [3.58, 6.061, 6.702], [4.196, 8.337, 8.038], [2.425, 8.684, 5.35], [5.381, 3.782, 8.793], [3.75, 2.303, 10.655], [6.282, 6.025, 11.337], [4.373, 4.202, 5.053], [8.531, 1.91, 4.902], [0.83, 3.607, 2.856], [9.121, 4.214, 10.259], [5.94, 2.604, 6.603], [6.688, 5.186, 7.014], [1.809, 2.285, 8.981], [1.684, 0.599, 10.944], [7.395, 7.489, 2.134], [6.52, 0.078, 2.876], [9.401, 1.647, 10.24], [4.731, 10.912, 8.969], [10.647, 5.168, 4.326], [6.599, 6.955, 4.982], [2.801, 10.393, 7.361], [5.993, 10.898, 5.517], [0.816, 7.341, 3.436], [1.489, 3.164, 0.279], [10.32, 8.592, 1.75], [11.202, 9.649, 3.978], [4.041, 6.128, 9.411], [0.038, 6.793, 6.225], [3.351, 2.098, 6.356], [1.634, 11.246, 2.859], [5.882, 5.747, 2.617], [3.376, 10.501, 1.041], [7.945, 3.02, 8.191], [10.681, 7.288, 8.751], [4.071, 10.865, 3.71], [1.784, 4.593, 5.181], [10.022, 11.053, 0.749], [5.797, 2.741, 1.428], [7.5, 4.518, 4.508], [2.76, 8.804, 2.795], [6.988, 2.676, 10.53], [6.104, 9.304, 10.532], [1.815, 7.157, 8.19], [10.617, 2.183, 1.251], [5.189, 1.827, 4.308], [3.232, 6.518, 4.186], [6.086, 0.339, 11.28], [9.718, 7.556, 4.158], [1.287, 11.126, 5.476], [10.735, 0.868, 3.924], [9.946, 9.081, 10.47]], "Si": [[2.28, 7.796, 3.933], [6.991, 6.018, 1.401], [10.052, 1.662, 5.212], [0.473, 4.074, 4.365], [2.176, 10.454, 11.239], [9.569, 1.233, 0.487], [8.397, 2.857, 9.766], [0.514, 11.104, 4.008], [6.273, 7.167, 3.369], [4.613, 2.665, 5.574], [10.627, 9.579, 0.481], [6.198, 10.764, 9.874], [3.377, 6.779, 8.161], [7.418, 5.605, 5.606], [0.375, 7.573, 7.603], [3.233, 5.311, 5.303], [10.15, 6.403, 5.233], [2.997, 10.393, 2.621], [0.296, 3.426, 1.32], [5.541, 0.216, 4.105], [6.497, 3.73, 7.693], [9.444, 5.159, 0.196], [6.632, 1.776, 0.514], [9.45, 7.695, 9.736], [3.625, 9.78, 8.641], [10.818, 8.275, 3.238], [1.698, 9.802, 6.319], [2.17, 2.129, 10.543]]}}, "structure_relaxed_by_dft": {"cubic_cell_side_angstrom": 11.296, "positions_angstrom": {"Ca": [[4.173, 1.836, 8.446], [5.091, 8.805, 5.602], [7.195, 2.766, 3.258], [6.047, 7.219, 9.55], [6.318, 9.644, 1.529], [7.771, 0.693, 6.808], [1.093, 1.804, 6.956], [4.798, 4.172, 10.9]], "O": [[8.108, 1.571, 1.231], [0.555, 9.178, 7.112], [11.149, 2.903, 5.26], [10.215, 0.942, 6.591], [2.58, 9.59, 9.813], [7.205, 11.277, 8.829], [5.384, 8.442, 3.406], [8.004, 7.715, 8.844], [8.851, 6.099, 6.17], [9.37, 6.638, 10.916], [8.281, 4.966, 1.366], [10.845, 4.808, 0.841], [0.822, 9.542, 0.365], [3.572, 6.058, 6.673], [4.186, 8.277, 8.035], [2.447, 8.667, 5.288], [5.349, 3.726, 8.774], [3.752, 2.185, 10.613], [6.241, 5.932, 0.02], [4.374, 4.189, 5.031], [8.467, 1.863, 4.886], [0.864, 3.65, 2.829], [9.098, 4.169, 10.213], [5.917, 2.563, 6.576], [6.658, 5.137, 7.009], [1.83, 2.29, 8.92], [1.571, 0.604, 10.871], [7.377, 7.418, 2.139], [6.571, 0.079, 2.886], [9.369, 1.603, 10.225], [4.713, 10.831, 9.008], [10.617, 5.2, 4.306], [6.592, 6.906, 5.0], [2.895, 10.366, 7.263], [5.928, 10.841, 5.501], [0.809, 7.327, 3.416], [1.527, 3.182, 0.255], [10.224, 8.549, 1.768], [11.169, 9.634, 3.972], [3.99, 6.058, 9.403], [0.051, 6.811, 6.225], [3.331, 2.085, 6.315], [1.623, 11.207, 2.781], [5.861, 5.685, 2.65], [3.307, 10.45, 0.932], [7.924, 2.971, 8.154], [10.618, 7.41, 8.733], [4.08, 10.847, 3.579], [1.779, 4.577, 5.186], [9.96, 11.026, 0.842], [5.749, 2.747, 1.432], [7.528, 4.493, 4.505], [2.763, 8.766, 2.72], [6.955, 2.638, 10.489], [6.121, 9.229, 10.545], [1.797, 7.131, 8.189], [10.603, 2.222, 1.247], [5.176, 1.815, 4.271], [3.232, 6.484, 4.142], [6.103, 0.308, 11.29], [9.659, 7.571, 4.2], [1.334, 11.132, 5.405], [10.695, 0.896, 3.871], [9.714, 9.094, 10.482]], "Si": [[2.292, 7.774, 3.877], [6.964, 5.938, 1.421], [10.003, 1.658, 5.173], [0.473, 4.092, 4.339], [2.075, 10.405, 11.133], [9.543, 1.251, 0.532], [8.368, 2.81, 9.733], [0.526, 11.092, 3.953], [6.259, 7.115, 3.387], [4.599, 2.645, 5.538], [10.503, 9.542, 0.5], [6.187, 10.693, 9.883], [3.35, 6.734, 8.15], [7.414, 5.563, 5.62], [0.383, 7.614, 7.592], [3.23, 5.296, 5.278], [10.114, 6.405, 5.249], [2.989, 10.357, 2.524], [0.332, 3.463, 1.294], [5.529, 0.202, 4.07], [6.47, 3.676, 7.675], [9.41, 5.145, 0.174], [6.6, 1.771, 0.538], [9.326, 7.714, 9.673], [3.608, 9.733, 8.596], [10.759, 8.258, 3.249], [1.749, 9.808, 6.246], [2.162, 2.099, 10.486]]}}, "run_times": ["melt and quench on the learned potential PET-MAD-S 1.6 (with VASP's single points, to correct its pressure), 6 runs (100 atoms): 4,132 to 8,112 s each on 4 vCPUs (AMD EPYC, Intel Xeon).", "r²SCAN+rVV10 relaxation in VASP, 6 runs (100 atoms): 493 to 1,715 s each on 16 vCPUs (AMD EPYC, Intel Xeon).", "r²SCAN response to a field in VASP, 4 runs (100 atoms): 1,079 to 2,523 s each on 16 vCPUs (AMD EPYC, Intel Xeon).", "r²SCAN response to a field in VASP (again, by damped steps, as the Born charges had missed their sum rule), 3 runs (100 atoms): 2,355 to 3,127 s each on 16 vCPUs (AMD EPYC).", "r²SCAN+rVV10 force constants in VASP, 4 runs (100 atoms): 554 to 957 s each on 16 vCPUs (AMD EPYC).", "r²SCAN+rVV10 elastic constants in VASP, 6 runs (100 atoms): 883 to 1,369 s each on 16 vCPUs (AMD EPYC, Intel Xeon).", "HSE06 levels in VASP, 4 runs (100 atoms): 143 to 207 s each on 16 vCPUs (AMD EPYC, Intel Xeon).", "r²SCAN optical spectrum in VASP, 4 runs (100 atoms): 477 to 852 s each on 16 vCPUs (AMD EPYC)."]}